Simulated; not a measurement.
{"formula": "Ce3Pd3Bi4", "space_group": "I-43d", "property": "band gap", "method": {"name": "HSE06, without phonons or spin–orbit coupling", "program": "dft", "known_error": "In our tests HSE06 gave no result for about one crystal in 500."}, "notes": ["The remaining notes are on the crystal's structure and ground state.", "r²SCAN leaves the 4f electron of trivalent Ce at the Fermi level, which can make an insulator a metal. A partly filled 4f shell has several states in r²SCAN, and a calculation can end in one that is up to 0.1 eV per atom above the lowest.", "r²SCAN+rVV10 can give a metal moments that are too large, or that the real one lacks, and can choose the wrong order."], "caution": "The crystal's structure or ground state is in some doubt; see the notes after the results.", "structure": {"cell": {"a": 10.039}, "sites": [["Ce", "12a", 0.375, 0, 0.25], ["Pd", "12b", 0.875, 0, 0.25], ["Bi", "16c", 0.0843, 0.0843, 0.0843]], "relaxed_in": "r²SCAN+rVV10", "starting_structure": "a calculated one from the Materials Project"}, "values": {"band_gap_eV": null}, "ground_state": {"method": "r²SCAN+rVV10", "program": "dft", "energy_above_hull_meV_per_atom": 12, "band_gap_eV": 0.0, "band_gap_with_spin_orbit_eV": 0.0, "magnetic_order": "ferrimagnetic", "kind_of_order_is_decided_in_this_method": false}, "notes_on_the_results": {"notes": ["HSE06 gave no result. The electrons did not reach self-consistency.", "The remaining notes are on the crystal's structure and ground state.", "The magnetic order is undecided, since the lowest states are too close to rank with confidence.", "The magnetic order is in doubt, since the runs that ranked the orders may have filled the orbitals differently.", "In its magnetic order, a distortion shifts atoms by up to 0.01 Å, which is averaged out in the structure that is given."]}, "run_times": {"this_property": ["HSE06 single point with band energies, with its SCF unconverged, 4 runs (20 atoms, 3×3×3 k-mesh, bands at 12 k-points, spin-polarised): 3.4 to 11 min each on 32 vCPUs (AMD EPYC), summing to 27 min.", "PBEsol+U single point, with its SCF unconverged, 2 runs (20 atoms, 4 k-points, spin-polarised): 4.0 to 13 min each on 4 vCPUs (AMD EPYC).", "PBEsol+U single point, 2 runs (20 atoms, 4 k-points, spin-polarised): 2.8 to 16 min each on 4 vCPUs (AMD EPYC).", "PBEsol+U search for the lowest filling of the orbitals (20 atoms, 4 k-points, spin-polarised, light settings): 88 s on 4 vCPUs (AMD EPYC).", "Together these used 17 vCPU-hours."]}}